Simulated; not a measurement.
{"formula": "ZnGa2Se4", "space_group": "P-42m", "property": "point defect", "of": {"defect": "Se vacancy"}, "method": {"name": "r²SCAN supercell at one k-point, searched from several starting structures in PBEsol, corrected for its size, and set against HSE06's band edges", "program": "VASP 6.6.1, with our DFT code for the band edges and the permittivity, and pydefect 0.10.1 for the correction", "known_error": "Seven anion vacancies' levels were 0.6 eV from measured ones on average; formation energies were 0.5 eV off for Schottky and Frenkel pairs, nearly all in halides, and a like calculation of neutral oxygen vacancies was 0.8 eV off."}, "notes": ["Charges from +2 to −2 were calculated, in a supercell of 56 atoms whose images lie 11.3 Å apart. There, at one mean-value k-point, away from Γ, VASP relaxed 14 defect structures with PBEsol, and then, with r²SCAN, the best at each charge that the defect held. A relaxation stops, often at its first step in the second functional, once it is predicted to gain under 4 meV more in the first or 8 meV in the second, and that gain is counted. One that runs out of steps may have up to 50 meV left. The size correction (after Kumagai and Oba) uses a static permittivity of 9.9 to 10.2 by axis.", "Only the nearest neighbours are listed, so longer bonds may be left out.", "The remaining notes are on the crystal's structure and ground state.", "The gap in r²SCAN is typically 20 to 30% too narrow, by our tests."], "caution": "Some of these results are doubtful; see the notes after them.", "values": {"host_band_gap_eV": 2.17, "stable_charges": [2, 0, -2], "further_charges_may_be_stable": true, "transition_levels": [{"charges": "+2/0", "above_valence_band_eV": 0.87, "below_conduction_band_eV": 1.3}, {"charges": "0/-2", "above_valence_band_eV": 1.94, "below_conduction_band_eV": 0.23}], "formation_energy_with_fermi_level_at_valence_band_top_eV": {"+2": 0.21, "+1": 1.37, "0": 1.95, "-1": 3.98, "-2": 5.84}, "formation_energy_with_fermi_level_in_mid_gap_eV": 1.95, "growth_for_these_energies": {"favours_the_defect": "most", "chemical_potentials_from_elements_at_0_K_eV": {"Se": -0.87}, "in_equilibrium_with": ["solid ZnSe from the Materials Project", "solid GaSe from the Materials Project"]}, "opposite_growth": {"chemical_potentials_from_elements_at_0_K_eV": {"Se": 0.0}, "in_equilibrium_with": ["elemental Se"], "adds_to_formation_energy_eV": 0.87}, "capture_of_a_carrier": {"charge_before": 1, "captures": "hole", "zero_phonon_line_eV": 1.17, "relaxation_energy_eV": 0.93, "mean_phonon_energy_meV": 15, "huang_rhys_factor": 61.8, "classical_barrier_to_nonradiative_capture_eV": 0.02, "emission_peak_if_radiative_eV": null, "emission_width_at_300_K_eV": null}}, "structure": {"cell": {"a": 5.463, "c": 5.635}, "sites": [["Zn", "1a", 0, 0, 0], ["Ga", "2f", 0.5, 0, 0.5], ["Se", "4n", 0.2659, 0.2659, 0.2394]], "relaxed_in": "r²SCAN", "starting_structure": "a calculated one from the Alexandria database"}, "ground_state": {"method": "r²SCAN", "program": "our DFT code", "energy_above_hull_meV_per_atom": 9, "magnetic_order": "none"}, "notes_on_the_results": {"notes": ["Aligned by the mean electrostatic potential, HSE06's valence-band top lies 0.29 eV below r²SCAN's, and its conduction-band bottom 0.22 eV above r²SCAN's, whose gap is 1.67 eV with the supercell's settings. Unless it is said below, a deep level stays put while those edges move, so its depth changes by that edge's shift.", "The level (+2/0) takes more than one electron at once (negative U), and there the charge +1 lies 0.29 eV higher. The level (0/−2) takes more than one electron at once, but there the charge −1 lies 0.08 eV higher, so near that a negative U isn't shown.", "At a charge of +2, its 2 nearest Ga (at first 2.43 Å away) move about 0.65 Å outwards, and its nearest Zn (at first 2.46 Å away) moves about 0.6 Å outwards. At a charge of 0, its 2 nearest Ga (at first 2.43 Å away) move about 0.4 Å inwards, and its nearest Zn (at first 2.46 Å away) moves about 0.55 Å outwards. At a charge of −2, one Zn atom nearby moves 1.7 Å towards the site, and then has 2 Ga at 2.40 Å and 1 Se at 2.49 Å.", "At a charge of +1 the defect can capture a hole from the valence-band top, which frees 1.17 eV. The atoms then move, by 6.7 amu^½ Å in mass-weighted distance, and give 0.93 eV to phonons, so the emission peaks at 0.24 eV. Of that relaxation, 0.10 eV is the correction for the cell's size, mostly for the ions' polarisation beyond it. The motion and its forces are only those within the cell. By the forces that set off that motion, the phonons' mean energy is 15 meV, and so the Huang–Rhys factor is 62. That makes the band 0.28 eV wide at half its height in the cold, and 0.52 eV at 300 K. The two states' parabolas cross 0.02 eV up, which is the classical barrier to capture without light. Any error in HSE06's gap passes into these energies. This capture is at the level (+2/+1), 1.17 eV above the valence-band top and 1.01 eV below the conduction-band bottom. That isn't among the levels above, since the state at a charge of +1 misses being stable by 0.29 eV where it comes nearest. In that state, with one unpaired electron and 37% of the atoms' spin on one Ga, its 2 nearest Ga (at first 2.43 Å away) move by up to 0.3 Å outwards, and its nearest Zn (at first 2.46 Å away) moves about 0.55 Å outwards. Stiff modes rule the phonons' mean energy, so the Huang–Rhys factor is a lower bound. By these energies so much of what the capture frees goes to phonons that it would hardly give light, so its peak and width are only for information. In our tests in GaN, this method's emission peaks were 0.15 to 0.9 eV too low.", "That near the conduction-band bottom, and at so high a charge, (0/−2) may not lie in the gap at all, given the error of the correction for the cell's size.", "The remaining notes are on the crystal's structure and ground state.", "The crystal lies 9 meV per atom above another structure of this formula, one from the Materials Project in space group I-4."]}, "run_times": {"this_property": ["Our DFT code, r²SCAN single point (7 atoms, 54 k-points): 7 s on 4 vCPUs (Intel Xeon).", "Our DFT code, HSE06 single point with band energies, 2 runs (7 atoms, 54 k-points, bands at 1 k-point): 20 to 42 s each on 16 vCPUs.", "Our DFT code, r²SCAN single point with band energies (7 atoms, 108 k-points, bands at 4 k-points): 8 s on 4 vCPUs (Intel Xeon).", "Our DFT code, r²SCAN DFPT Γ-point phonons, permittivity and Born charges with their ground state (7 atoms, 5×5×5 k-mesh, further k-points of its own for the field's response): 29 s on 16 vCPUs (AMD EPYC).", "pydefect, finite-size charge corrections, 16 runs: 2 to 3 s each on 4 vCPUs (AMD EPYC), summing to 44 s.", "Its runs, timed or not, include those on the perfect crystal, and any on an element, but not those behind its hull of competing phases."]}}